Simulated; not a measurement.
{"formula": "BaSiO3", "space_group": "P2_12_12_1", "property": "point defect", "of": {"defect": "Si vacancy"}, "method": {"name": "r²SCAN supercell at one k-point, searched from several starting structures in PBEsol, corrected for its size, and set against HSE06's band edges, with the energies of the states that are stable or nearly so from a larger supercell of 160 atoms", "program": "VASP 6.6.1, with our DFT code for the band edges and the permittivity, and pydefect 0.10.1 for the correction", "known_error": "This sort of defect wasn't checked systematically, but donors' levels deeper than 0.1 eV were 0.4 eV from measured ones on average, and anion vacancies' 0.6 eV; formation energies were 0.5 eV off for Schottky and Frenkel pairs, nearly all in halides, and a like calculation of neutral oxygen vacancies was 0.8 eV off; those tests had no larger supercell."}, "notes": ["Charges from +2 to −4 were calculated, in a supercell of 80 atoms whose images lie 10.8 Å apart. There, at one mean-value k-point, away from Γ, VASP relaxed 58 defect structures with PBEsol, and then, with r²SCAN, the best at each charge that the defect held. A relaxation stops, often at its first step in the second functional, once it is predicted to gain under 4 meV more in the first or 8 meV in the second, and that gain is counted. One that runs out of steps may have up to 50 meV left. The size correction (after Kumagai and Oba) uses a static permittivity of 10.3 to 16.2 by axis.", "The remaining notes are on the crystal's structure and ground state.", "A real form can lie above another if it is made at high pressure or temperature. DFT can also misrank two forms, as r²SCAN puts rutile above anatase, and hcp Co above bcc.", "The gap in r²SCAN is typically 20 to 30% too narrow, by our tests."], "caution": "Some of these results are doubtful; see the notes after them.", "values": {"host_band_gap_eV": 6.38, "stable_charges": [2, 1, 0, -1, -2, -4], "transition_levels": [{"charges": "+2/+1", "above_valence_band_eV": 0.96, "below_conduction_band_eV": 5.42}, {"charges": "+1/0", "above_valence_band_eV": 1.74, "below_conduction_band_eV": 4.63}, {"charges": "0/-1", "above_valence_band_eV": 2.31, "below_conduction_band_eV": 4.07}, {"charges": "-1/-2", "above_valence_band_eV": 3.31, "below_conduction_band_eV": 3.07}, {"charges": "-2/-4", "above_valence_band_eV": 4.16, "below_conduction_band_eV": 2.22}], "formation_energy_with_fermi_level_at_valence_band_top_eV": {"+2": 1.84, "+1": 2.81, "0": 4.55, "-1": 6.86, "-2": 10.16, "-3": 14.51, "-4": 18.49}, "formation_energy_with_fermi_level_in_mid_gap_eV": 3.67, "growth_for_these_energies": {"favours_the_defect": "most", "chemical_potentials_from_elements_at_0_K_eV": {"Si": -7.23}, "in_equilibrium_with": ["O₂ gas at 1000 K and 1 bar", "solid Ba₂SiO₄ from the Materials Project"]}, "opposite_growth": {"chemical_potentials_from_elements_at_0_K_eV": {"Si": 0.0}, "in_equilibrium_with": ["elemental Si"], "adds_to_formation_energy_eV": 7.23}, "unpaired_electrons": {"+2": 2, "+1": 1, "0": 2, "-1": 1, "-2": 0, "-4": 0}, "capture_of_a_carrier": {"charge_before": -2, "captures": "hole", "zero_phonon_line_eV": 3.31, "relaxation_energy_eV": 1.6, "mean_phonon_energy_meV": null, "huang_rhys_factor": null, "classical_barrier_to_nonradiative_capture_eV": null, "emission_peak_if_radiative_eV": 1.71, "emission_width_at_300_K_eV": 0.73}}, "structure": {"cell": {"a": 4.589, "b": 5.618, "c": 12.475}, "sites": [["Ba", "4a", 0.229, 0.1867, 0.1426], ["Si", "4a", 0.1759, 0.8004, 0.9266], ["O", "4a", 0.1771, 0.2794, 0.5434], ["O", "4a", 0.2408, 0.0762, 0.904], ["O", "4a", 0.2436, 0.6141, 0.8329]], "relaxed_in": "r²SCAN", "starting_structure": "a calculated one from the Materials Project"}, "ground_state": {"method": "r²SCAN", "program": "our DFT code", "energy_above_hull_meV_per_atom": 15, "magnetic_order": "none"}, "notes_on_the_results": {"notes": ["Aligned by the mean electrostatic potential, HSE06's valence-band top lies 0.80 eV below r²SCAN's, and its conduction-band bottom 0.27 eV above r²SCAN's, whose gap is 5.31 eV with the supercell's settings. Unless it is said below, a deep level stays put while those edges move, so its depth changes by that edge's shift.", "With r²SCAN, VASP also relaxed the states that are stable or nearly so in a larger supercell, of 160 atoms whose images lie 14.5 Å apart, and corrected them likewise. That changed their energies by +0.09 eV at +2, +0.07 eV at +1, −0.13 eV at 0, +0.08 eV at −1, +0.06 eV at −2, +0.03 eV at −3 and −0.08 eV at −4. The results include those changes, while the structures, the relaxation that follows a capture and any other state's energy are the first cell's. Counting from the valence-band top, the first cell alone gave (+2/+1) at 0.97 eV; (+1/0) at 1.95 eV; (0/−1) at 2.09 eV; (−1/−2) at 3.33 eV; (−2/−4) at 4.23 eV. A still larger cell might move (+1/0) and (0/−1) by up to as much again, either way.", "The level (−2/−4) takes more than one electron at once (negative U), and there the charge −3 lies 0.18 eV higher.", "At a charge of −4, its 4 nearest O (at first 1.60 to 1.67 Å away) move by 0.2 to 0.9 Å outwards. At a charge of −2, one O atom nearby moves 2.9 Å, into the empty site, and then has 1 O at 1.50 Å, while one other O atom moves 1.6 Å away from the site. At a charge of −1, with one unpaired electron and 96% of the atoms' spin on two O, one O atom nearby moves 1.4 Å, and then has 1 O at 1.35 Å, while 3 other O atoms move 0.8 to 1.1 Å. At a charge of 0, with two unpaired electrons and 79% of the atoms' spin on two O, one O atom nearby moves 1.1 Å towards the site, and then has 1 O at 1.26 Å, while one other O atom moves 0.7 Å. At a charge of +1, with one unpaired electron and 98% of the atoms' spin on three O, one O atom nearby moves 1.8 Å, into the empty site, and then has 2 O at 1.35 to 1.38 Å, while 3 other O atoms move 1.0 to 1.7 Å.", "At a charge of −2 the defect can capture a hole from the valence-band top, which frees 3.31 eV. The atoms then rearrange, by 11.4 amu^½ Å in mass-weighted distance, and give 1.60 eV to phonons, so the emission peaks at 1.71 eV. Of that relaxation, 0.46 eV is the correction for the cell's size, mostly for the ions' polarisation beyond it. The motion and its forces are only those within the cell. An atom moves by 1.5 Å or more, so that distance is too long if a like site lies nearer. By the forces that set off that motion, the phonons' mean energy is 38 meV, and so the Huang–Rhys factor is 42. That makes the band 0.58 eV wide at half its height in the cold, and 0.73 eV at 300 K. The two states' parabolas cross 0.46 eV up, which is the classical barrier to capture without light. Any error in HSE06's gap passes into these energies. One pair of parabolas doesn't describe so long a move, so the phonons' energy, the Huang–Rhys factor and the barrier can't be trusted. The hole is taken from its band's edge, though by this method it first traps itself in this crystal, by 0.98 eV, which would lower the zero-phonon line by as much. In our tests in GaN, this method's emission peaks were 0.15 to 0.9 eV too low.", "At a charge of +2 and 0 at least one starting structure didn't settle, or rearranged the whole cell, and is left out. At a charge of −2 or above, the vacancy's holes can bond the anions around it in many ways. So further starting structures brought those anions together, or moved one towards the empty site. The most promising new structures, if any, were also relaxed in r²SCAN, and count where it finds them clearly lower. A still lower one isn't ruled out.", "O₂ is taken as no richer than at 1000 K and 1 bar, and all else is at 0 K. With the Fermi level less than 1.76 eV below the conduction-band bottom its energy is below zero, so it would form until it had pushed the Fermi level back.", "The size correction reaches 3.4 eV in the first supercell, so the energy at a charge of −3 and −4 is less sure. By this method, the last hole at a charge of +2 is bound hardly more deeply, if at all, than one that traps itself in the perfect crystal, which gains 0.98 eV with its self-interaction avoided. So it may belong or pass to the host, and that charge may not be stable. Its structure at a charge of +2 isn't described here, and may differ by bonds that are broken or made. Each charge's spin was chosen at a k-point that splits degenerate levels, and in PBEsol unless another came close there, so a higher one may be the true one. Only the nearest neighbours are listed, so longer bonds may be left out. HSE06 often makes so wide a gap too narrow, by a few tenths of an eV or, in the widest, by over 2 eV, so levels may lie further from one edge or both than is given, and one just inside the true gap may be missed. The edges' error also passes into the formation energies of charged states, and of those with a shallow or localised carrier.", "The remaining notes are on the crystal's structure and ground state.", "The crystal lies 15 meV per atom above another structure of this formula, one from the Materials Project in space group C2/c."]}, "run_times": {"this_property": ["Our DFT code, r²SCAN single point (20 atoms, 32 k-points): 8 s on 4 vCPUs (AMD EPYC 9R45).", "Our DFT code, HSE06 single point with band energies (20 atoms, 18 k-points, bands at 7 k-points): 71 s on 16 vCPUs (AMD EPYC 9R45).", "Our DFT code, r²SCAN single point with band energies (20 atoms, 64 k-points, bands at 4 k-points): 16 s on 4 vCPUs (Intel Xeon 6975P-C).", "Our DFT code, r²SCAN DFPT Γ-point phonons, permittivity and Born charges with their ground state (20 atoms, 32 k-points, further k-points of its own for the field's response): 47 s on 16 vCPUs (AMD EPYC).", "pydefect, finite-size charge corrections, 61 runs: 2 to 5 s each on 4 vCPUs, summing to 2.7 min.", "Its runs, timed or not, include those on the perfect crystal, and any on an element, but not those behind its hull of competing phases."]}}